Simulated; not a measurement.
{"material": "amorphous Sb₁₂In₉Ge₈Se₇₁", "family": "selector and phase-change alloys", "design": {"base": "Se", "second": "Ge", "second_percent": 8, "third": "Sb", "third_percent": 12, "fourth": "In", "fourth_percent": 9}, "nominal_atomic_percent": {"Ge": 8.0, "In": 9.0, "Sb": 12.0, "Se": 71.0}, "method": "One cell of this glass. A learned potential (a NEP) made a melt of about 100 atoms at 1400 K. The DFT code then cooled it on r²SCAN+rVV10's own forces, from 1200 to 300 K at 14 K/ps under 0.3 GPa, at Γ, with large-core PAW datasets, a cutoff of 300 eV, a smearing of 0.15 eV, steps of 10 fs and a loose convergence of the electrons. It then relaxed the atoms and the volume at 0 K, with its usual datasets. One cell's values scatter about the glass's. The load was chosen to bring six trial glasses near their measured densities when a learned potential cooled them. So fast a quench leaves more disorder than a real glass has, and the composition may really crystallise or unmix. The DFT code calculated the cells in r²SCAN+rVV10 at Γ, without spin. A cell counts as relaxed if no force is over 0.15 eV/Å. A learned potential proposes how the ions follow a strain or a field, and directions in which it slides are pinned. That can leave one cell's modulus a fifth too high. The moduli are Voigt's averages, an upper bound. Neighbours are counted within 0.4 Å of the sum of their covalent radii but not across four-membered rings, and their means are over the atoms. The mean bond length averages each kind of bond's median. The formation energy is from the elements' crystals, in the same build and at the same cutoff but on their own k-meshes, with no correction. The electrons' responses are plain r²SCAN's. ε∞ and the Born charges are by perturbation theory, on a shifted 2×2×2 mesh. The spectrum is the DFT code's, of independent electrons on a 2×2×2 mesh, with the empty bands raised by HSE06's shift. Tauc's line is fitted where α is 100,000 to 400,000 per cm. The index is at 1550 nm, from that spectrum alone. The index leaves out the defects' absorption, below the Tauc gap or under 0.25 eV in r²SCAN. From that cut up to the foot of the range of Tauc's fit, or to 0.2 eV above the cut if that is higher, ε₂ is capped by a curve of Tauc's form, (1 − cut/E)², which is scaled to meet the spectrum there, so that ε₂ falls to zero with no step. That shape is a choice. The cut, and the share of ε₂ that the cap keeps, are the whole glass's. A nearly gapless cell's index can be a fifth from the others'.", "check_against_measurements": "None of these values has been checked against measurements.", "atoms_in_the_cell": {"Ge": 8, "In": 9, "Sb": 11, "Se": 69}, "density_g_per_cm3": 4.78, "youngs_modulus_gpa": null, "mean_coordination": 2.577, "mean_bond_length_angstrom": 2.516, "formation_energy_ev_per_atom": -0.198, "static_dielectric_constant": 16.528, "refractive_index": 2.806, "tauc_gap_ev": 1.581, "bulk_modulus_gpa": null, "shear_modulus_gpa": null, "electronic_dielectric_constant": 8.159, "hse06_gap_between_levels_at_gamma_ev": 1.347, "failures": [], "structure_relaxed_by_dft": {"cubic_cell_side_angstrom": 14.291, "positions_angstrom": {"Ge": [[0.213, 3.913, 2.143], [0.116, 4.943, 12.466], [14.266, 0.577, 3.87], [6.528, 6.815, 9.69], [4.19, 7.047, 2.974], [5.678, 10.993, 2.424], [4.744, 6.692, 7.084], [6.27, 2.032, 13.315]], "In": [[7.546, 7.836, 4.623], [10.923, 6.085, 13.599], [3.715, 4.151, 0.284], [10.758, 7.264, 5.648], [0.599, 11.808, 1.489], [3.489, 10.991, 13.436], [11.312, 9.751, 12.658], [11.161, 2.822, 1.698], [1.283, 2.837, 5.643]], "Sb": [[11.181, 13.656, 8.086], [1.268, 1.139, 12.624], [9.812, 8.777, 1.633], [1.892, 5.341, 8.819], [11.071, 12.291, 1.438], [3.398, 11.716, 3.678], [7.568, 8.89, 12.9], [9.614, 1.757, 12.082], [1.552, 9.632, 6.47], [7.05, 11.946, 5.946], [8.521, 1.837, 6.835]], "Se": [[4.22, 13.843, 7.313], [5.969, 13.829, 8.862], [9.58, 6.66, 3.272], [10.537, 4.847, 6.585], [9.73, 7.633, 11.807], [13.12, 1.848, 5.481], [8.215, 1.104, 2.969], [6.73, 1.752, 8.739], [2.169, 0.538, 4.662], [5.388, 5.77, 1.237], [7.373, 10.345, 10.666], [1.342, 3.493, 11.152], [8.753, 5.982, 9.436], [5.539, 0.72, 0.86], [9.498, 11.246, 13.807], [3.779, 1.887, 1.876], [8.079, 3.843, 13.072], [0.937, 0.791, 8.901], [4.453, 3.094, 12.313], [13.126, 10.187, 10.873], [2.171, 11.28, 9.903], [0.086, 11.832, 7.175], [9.175, 13.498, 6.187], [13.182, 0.425, 11.864], [1.912, 9.874, 2.598], [2.534, 0.223, 10.527], [7.046, 3.211, 2.876], [12.091, 8.065, 0.474], [5.928, 11.381, 0.113], [10.63, 1.866, 8.425], [13.463, 5.188, 6.033], [2.14, 9.117, 8.915], [5.505, 13.927, 5.319], [2.755, 3.159, 7.698], [14.037, 1.621, 1.635], [2.439, 6.691, 6.535], [12.226, 4.092, 12.646], [10.617, 0.951, 14.257], [0.156, 7.16, 11.671], [4.261, 11.293, 10.982], [13.319, 7.474, 5.434], [4.992, 2.837, 3.793], [9.591, 10.705, 9.993], [5.222, 5.04, 8.755], [7.678, 11.845, 3.388], [13.671, 13.544, 9.834], [2.482, 7.472, 12.057], [6.185, 8.623, 2.509], [11.126, 10.299, 3.184], [4.035, 10.306, 5.751], [7.413, 0.316, 12.204], [2.473, 8.679, 14.116], [5.768, 8.523, 8.186], [2.351, 13.159, 0.142], [9.112, 4.711, 0.75], [12.609, 8.957, 8.939], [8.965, 8.946, 6.402], [12.463, 4.943, 2.51], [5.7, 5.996, 5.0], [12.371, 10.6, 7.245], [12.969, 11.686, 14.086], [1.941, 4.401, 3.611], [10.276, 1.728, 3.884], [9.839, 13.074, 10.25], [8.273, 4.872, 7.332], [13.619, 5.115, 8.361], [13.413, 12.726, 3.495], [5.886, 7.098, 11.937], [1.264, 5.195, 0.348]]}}, "notes_on_the_results": {"why_null": "Values of youngs_modulus_gpa, bulk_modulus_gpa and shear_modulus_gpa that aren't known to be sound are left out."}, "run_times": ["melt and quench on a learned NEP in LAMMPS, and an anneal on PET-MAD-S 1.6, of which only 4 hot melts are used here, 6 runs (97 to 103 atoms): 2,273 to 2,502 s each on 4 vCPUs (AMD EPYC).", "r²SCAN+rVV10 dynamics in the DFT code, for one of a quench's four stages, 16 runs (97 to 103 atoms): 211 to 333 s each on one H100.", "r²SCAN+rVV10 relaxation, 4 runs (97 to 103 atoms): 127 to 156 s each on 8 vCPUs (Intel Xeon).", "r²SCAN optical spectrum and HSE06 levels in the DFT code, 4 runs (97 to 103 atoms): 139 to 210 s each on 16 vCPUs (AMD EPYC).", "r²SCAN+rVV10 elastic constants in the DFT code, with the ions' moves proposed by the learned potential PET-MAD-S 1.6, 4 runs (97 to 103 atoms): 187 to 353 s each on 16 vCPUs (AMD EPYC, Intel Xeon).", "r²SCAN response to a field in the DFT code, 4 runs (97 to 103 atoms): 20 to 26 s each on one H100.", "r²SCAN+rVV10 force constants in the DFT code, along moves proposed by the learned potential PET-MAD-S 1.6, 4 runs (97 to 103 atoms): 152 to 291 s each on 16 vCPUs (AMD EPYC, Intel Xeon)."]}